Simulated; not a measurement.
{"formula": "CaPd5Au2", "space_group": "I4/mmm", "property": "electric field gradients and quadrupole couplings", "method": {"name": "r²SCAN", "program": "our DFT code", "known_error": "These runs use's own PAW data, which differ from the ground state's."}, "notes": ["The gradients are for atoms at rest. Vzz is the tensor's principal value of largest size. A coupling is the size of eQVzz/h, for the isotope's tabulated quadrupole moment Q (Stone, IAEA, INDC(NDS)-0833, 2021). A site's number counts its element's sites in the structure's order.", "Spin–orbit coupling is left out, which can move the gradients at and beside Au. In our tests it moved some heavy elements' by next to nothing, and Bi's in Bi₂Se₃ by over half."], "caution": "Some of these results are doubtful; see the notes after them.", "structure": {"cell": {"a": 5.784, "c": 7.867}, "sites": [["Ca", "2a", 0, 0, 0], ["Pd", "2b", 0, 0, 0.5], ["Pd", "8f", 0.25, 0.25, 0.25], ["Au", "4c", 0, 0.5, 0]], "relaxed_in": "r²SCAN", "starting_structure": "a guess, made by putting other elements into another crystal's structure, and relaxing or resizing it with learned potentials"}, "values": {"sites": {"Ca": {"Vzz_1e21_V_per_m2": 0.32, "asymmetry": 0.0, "isotope": "43Ca", "quadrupole_coupling_size_MHz": 0.313, "highest_NQR_line_MHz": 0.067}, "Pd1": {"Vzz_1e21_V_per_m2": 2.06, "asymmetry": 0.0, "isotope": "105Pd", "quadrupole_coupling_size_MHz": 32.8, "highest_NQR_line_MHz": 9.84}, "Pd2": {"Vzz_1e21_V_per_m2": 8.51, "asymmetry": 0.17, "isotope": "105Pd", "quadrupole_coupling_size_MHz": 136, "highest_NQR_line_MHz": 40.5}, "Au": {"Vzz_1e21_V_per_m2": 22.6, "asymmetry": 0.13, "Vzz_axis": "at right angles to c (towards a neighbouring Ca)", "isotope": "197Au", "quadrupole_coupling_size_MHz": 299, "highest_NQR_line_MHz": 150}}}, "ground_state": {"method": "r²SCAN", "program": "our DFT code", "energy_above_hull_meV_per_atom": 0, "magnetic_order": "none"}, "notes_on_the_results": {"notes": ["Among the atoms of Au, Vzz lies along 2 different directions.", "By Löwdin's projections in our DFT code, Au's d orbitals hold 9.70 electrons, and dxy + dx²−y² − (dxz + dyz)/2 − dz² is +0.02, with z along the axis of Vzz. These counts move charge from anions to cations, so they compare only between sites with like neighbours, and to about 0.03 electron. A positive imbalance makes Vzz more positive, but uneven p orbitals, which aren't counted, often outweigh it.", "The gradient at Pd1 and Pd2 is what is left of large parts that cancel. In our repeats of gradients over 0.3 × 10²¹ V/m² that passed our other checks, our DFT code's and VASP's sizes differed by over a quarter at 3 of 36 sites of Pd.", "The gradient at Au is less sure than the known error says. Those of linear gold(I) were 11 to 38% too small, and those of square-planar gold(III) up to 1.9 mm/s off, most of all where the measured one is near zero.", "At Ca, Pd1 and Pd2, a coarser mesh of k-points may change the gradient by up to a quarter, or by 0.04 × 10²¹ V/m² where it is small."]}, "run_times": {"this_property": ["Our DFT code, r²SCAN single point with electric field gradients (8 atoms, 15×15×15 k-mesh): 42 s on 4 vCPUs (Intel Xeon).", "Our DFT code, r²SCAN single point with electric field gradients on a coarser k-mesh as a check (8 atoms, 11×11×11 k-mesh): 36 s on 4 vCPUs (Intel Xeon).", "Our DFT code, r²SCAN single point (8 atoms, 9×9×9 k-mesh): 20 s on 4 vCPUs (AMD EPYC).", "Together these used 6.5 vCPU-minutes."]}}